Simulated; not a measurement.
{"formula": "NbV6Sn6", "space_group": "P6/mmm", "property": "a calculation that gave no result", "of": {"calculation": "magnetocrystalline anisotropy", "settings": {"functional": "r2SCAN", "self-consistent": false}}, "method": {"name": "magnetocrystalline anisotropy, for the crystal as relaxed in r²SCAN", "program": "dft"}, "notes": ["The remaining notes are on the crystal's structure and ground state.", "r²SCAN puts grey tin, the reference for Sn, about 0.1 eV per atom too far below white tin, the metal (against the real difference in Mehl et al., arXiv:2010.07168). So a metal's formation energy can be about 0.1 eV too high for each Sn atom, as our fit to measured intermetallics also finds, with a wide scatter. That changes its energy above the hull only where elemental Sn is a competing phase.", "r²SCAN can give a metal moments that are too large, or that the real one lacks, and can choose the wrong order."], "caution": "The crystal's structure or ground state is in some doubt; see the notes after the results.", "structure": {"cell": {"a": 5.416, "c": 9.266}, "sites": [["Nb", "1a", 0, 0, 0], ["V", "6i", 0.5, 0, 0.2479], ["Sn", "2c", "1/3", "2/3", 0], ["Sn", "2d", "1/3", "2/3", 0.5], ["Sn", "2e", 0, 0, 0.3077]], "relaxed_in": "r²SCAN", "starting_structure": "a guess, made by putting other elements into another crystal's structure, and relaxing or resizing it with learned potentials"}, "ground_state": {"method": "r²SCAN", "program": "dft", "energy_above_hull_meV_per_atom": 14, "magnetic_order": "ferrimagnetic"}, "notes_on_the_results": {"notes": ["The anisotropy is not settled, since the spins' response to spin–orbit coupling comes out unstable. An unstable response may be the method's fault, or the calculated collinear order may be no minimum.", "The remaining notes are on the crystal's structure and ground state.", "In its magnetic order, a distortion strains the crystal by up to 0.3%, which is averaged out in the structure that is given."]}, "run_times": {"this_calculation": ["r²SCAN single point with force-theorem magnetic anisotropy, stopped by an error, 3 runs (13 atoms, 180 k-points, spin-polarised): 53 s to 2.2 min each on 16 vCPUs (AMD EPYC), summing to 4.0 min."]}}